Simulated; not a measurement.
{"formula": "Li2Sr4Al2Ta2ON8", "space_group": "P2_1/c", "property": "refractive index and optical absorption", "method": {"name": "r²SCAN by independent particles, moved to HSE06's gap, without excitons, local fields, phonons or spin–orbit coupling", "program": "dft", "known_error": "In our tests on 54 crystals with direct gaps over 1.2 eV, it missed the refractive index measured below the gap by 3% on average, while Abbe numbers were about a quarter too high, and absorption near the edge was often only half the measured."}, "notes": ["The onsets share the error of HSE06's gap. In our tests on 25 oxides of early transition metals to which it gave 2 to 4 eV, HSE06 missed the measured gap, mostly an edge of absorption, by 0.4 eV on average, and was usually too wide.", "The remaining notes are on the crystal's structure and ground state.", "The gap in r²SCAN is typically 20 to 30% too narrow, by our tests."], "values": {"refractive_index_at_long_wavelengths": 2.18, "electronic_permittivity": 4.74, "refractive_index_at_589_nm": 2.26, "refractive_index_at_589_nm_by_polarisation": {"at 4° from c": 2.23, "along b": 2.26, "nearly perpendicular to the bc plane": 2.28}, "birefringence_at_long_wavelengths": 0.04, "birefringence_at_589_nm": 0.052, "abbe_number": 21, "onset_of_direct_absorption_at_1_per_μm_eV": 4.21, "onset_above_band_gap_eV": 0.45, "onset_of_direct_absorption_at_10_per_μm_eV": 4.42, "direct_absorption_at_589_nm_per_μm": 0, "efficiency_of_an_ideal_solar_cell_0.5_μm_thick_by_direct_absorption_percent": 0.0}, "structure": {"cell": {"a": 6.006, "b": 9.996, "c": 10.853, "beta": 120.11}, "sites": [["Li", "4e", 0.3079, 0.0121, 0.0034], ["Sr", "4e", 0.0662, 0.2431, 0.0718], ["Sr", "4e", 0.2622, 0.5642, 0.7967], ["Al", "4e", 0.3849, 0.2463, 0.9027], ["Ta", "4e", 0.2754, 0.599, 0.24], ["O", "2a", 0, 0, 0], ["N", "4e", 0.0676, 0.1671, 0.3305], ["N", "4e", 0.3153, 0.0871, 0.7965], ["N", "4e", 0.3839, 0.632, 0.1011], ["N", "4e", 0.4964, 0.6959, 0.411]], "relaxed_in": "r²SCAN", "starting_structure": "a calculated one from the Materials Project"}, "ground_state": {"method": "r²SCAN", "program": "dft", "energy_above_hull_meV_per_atom": 4, "magnetic_order": "none"}, "notes_on_the_results": {"notes": ["Every transition is moved up by 0.55 eV, which makes the least direct gap 3.90 eV, as in HSE06. The band gap in HSE06 is 3.76 eV, and without phonons nothing is absorbed between the two.", "The transition across r²SCAN's least direct gap, at Γ, is weak: its Kane energy 2|p|²/m is 0.12 eV, as a mean over polarisations. The first transition at that point whose mean Kane energy is 1 eV or more lies 0.83 eV higher.", "Direct absorption that is under 1 per μm, but can still matter in a thick piece, begins at the least direct gap of 3.90 eV.", "Some polarisation reaches 1 per μm at 4.18 eV, and at 4.39 eV all of them do, a spread of 0.21 eV. The first polarisation lies at 17° from a and the last at 8° from c, 85° apart.", "Up to 11 eV, the mean ε₂, smoothed, has a peak of 6.6 at 7.0 eV."]}, "run_times": {"this_property": ["HSE06 single point with band energies (38 atoms, 12 k-points, bands at 7 k-points): 36 s on 16 vCPUs (AMD EPYC).", "r²SCAN single point with independent-particle optics, 2 runs (38 atoms, 45 k-points): 32 s (1 k-point for the optics, 121 empty bands) and 9.8 min (178 empty bands) on 16 vCPUs (AMD EPYC).", "Together these used 2.9 vCPU-hours."]}}